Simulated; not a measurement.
{"film": "amorphous In–Zn oxide (In:Zn = 1:2)", "atoms_in_a_cell": {"In": 24, "Zn": 48, "O": 84}, "method": "Plane-wave PAW calculations in our DFT code, on periodic amorphous cells of about 72 metal atoms, which a learned potential quenched and r²SCAN relaxed. The other methods are single points there, and the nuclei are at rest. DD-PBE0 has 1/ε∞ of exact exchange, and HISS is a double range-separated hybrid. DD-RSH-CAM has Thomas and Fermi's range here, counting the d shells, which isn't fitted to ε(q) as the published method's is. In the gaps that share is 0.249 and that range 1.29 Å⁻¹, while for ε∞ DD-PBE0's share is 1.11 over r²SCAN's ε∞ of the cell. The structures are from the one k-point (¼, ¼, ¼), and the levels and masses from a 2×2×2 mesh that includes Γ. Permittivities are by perturbation theory, with the field on a shifted 2×2×2 mesh. The middle of the smooth cutoff is at 540 eV, or 510 in the hybrids and 570 in TASK, and the ageing's trials were at 330.", "film's_making": "The film is modelled by 7 cubic, periodic and stoichiometric cells of 156 atoms, with no surface and no hydrogen of their own. A learned potential cooled each from a melt, at 10 K/ps from 1,900 to 700 K, at no pressure. 1 more of this film's cells was dropped for beginning to crystallise. r²SCAN relaxed the cells to zero pressure, though a cube keeps a shear stress of about 1 GPa, and aged them: it put a vacancy (neutral, and +2) or a proton at each O, or a hydride beside each metal atom, relaxed, undid that and relaxed again, and kept any form that was over 0.04 eV lower with no O–O or metal–metal bond. A wider search can still find lower ones. A sputtered or ALD film isn't made so, and its structure may differ.", "definitions": "The gap is from the highest filled level to the lowest empty one. The former is a localised tail state, so it isn't a Tauc gap. An edge's zero is the electrostatic potential within 0.5 Å of the O nuclei, less the free atom's, as a mean. It depends on the PAW datasets, so only changes between films in one method mean anything. Those aren't band offsets, since the zero moves with O's neighbours, as a core level does. The mass is the mean of three at the conduction band's minimum, with no carriers. The ions' part is harmonic and at fixed strain, and one soft mode can raise it greatly, so a film's is its cells' median. A metal atom is bonded to each O within 2.65 Å for In, 2.4 for Ga and 2.5 for Zn. The number of atoms that a state is spread over is the inverse of the sum of their shares' squares. Bragg strength is the mean of the three largest |⟨exp(ik·r)⟩|², and crystal-like atoms are counted by Steinhardt's q₆, each for the more ordered of the cations and the anions. A cell that passed 0.35 or 25% was dropped.", "known_errors": "In one cell of InGaZnO₄, Γ alone gave gaps within 0.05 eV (1.1%) of this mesh's in r²SCAN, TASK, HSE06, PBE0, DD-RSH-CAM and G₀W₀, and finer meshes raised r²SCAN's ε∞ by 0.4%. G₀W₀'s gap there, at Γ, was 21% wider from HSE06 than from r²SCAN. Before any ageing, eight cells of InGaZnO₄ that were three times as large had mean gaps at Γ 11 ± 4% narrower in r²SCAN and 7 ± 2% in HSE06 than eight of this size (with standard errors). So the gap isn't converged in size, probably since a larger cell holds a deeper tail state. In r²SCAN those cells were 1.3 ± 0.8% denser, and their mean bonds 0.1 to 0.2% longer. For ten cells drawn at random across the films, r²SCAN in VASP (at 600 eV, with its own PAW datasets) gave gaps at Γ 1.2 to 2.7% narrower than our DFT code's, and pressures of 0.8 to 1.1 GPa, which our DFT code's stiffnesses turn into 0.8 to 1.2% more volume. With harder datasets, at 750 eV and Γ alone, one of them had −0.6 GPa.", "lab_check": "Against measured films, r²SCAN's densities of InGaZnO₄, In₂O₃ and Ga₂O₃ were 2.3% off and the peaks of six bond lengths 0.9% (root mean squares), within our bars of 5 and 2%. Ten measured gaps, of eight compositions from In:Ga:Zn 1:0:1 to Ga₂O₃, were compared with the nearest of ours. On average HSE06's were 21% too narrow, which misses our bar of 15%, r²SCAN's 56%, TASK's 25% and those of G₀W₀ on r²SCAN 6%, while HISS's were 8% too wide, DD-PBE0's 9% and DD-RSH-CAM's 34%. A measured gap is an extrapolated onset, which leaves out the tail states that set these. HSE06's changes with composition were off by 18% of the measured changes (0.14 eV), within our bar of 50%. With no bar set, for InGaZnO₄ and Ga₂O₃ the root of DD-PBE0's ε∞ was 3 to 5% under the refractive index at 620 to 980 nm, and that ε∞ with the ions' part was 1 and 10% over the static permittivity. The masses and edges weren't checked.", "cell": 4, "structure_in_r²SCAN": {"cube's_side_Å": 12.4829, "positions_Å": ["In 3.552 10.669 2.809", "In 8.854 5.139 6.113", "In 2.865 10.422 7.548", "In 0.851 2.244 9.221", "In 0.453 4.433 1.573", "In 5.928 3.705 5.421", "In 11.603 1.512 6.633", "In 9.782 9.950 9.874", "In 8.416 9.000 0.624", "In 0.200 8.354 9.611", "In 3.131 1.864 6.027", "In 9.995 6.303 9.127", "In 11.042 6.832 12.118", "In 8.312 12.230 2.407", "In 9.598 6.055 2.656", "In 0.770 11.627 10.237", "In 3.607 7.498 9.688", "In 0.563 11.353 2.188", "In 2.592 4.431 4.401", "In 4.896 7.936 0.294", "In 10.219 9.431 3.737", "In 6.974 0.016 9.382", "In 7.446 5.704 12.241", "In 1.801 6.875 7.103", "Zn 11.269 3.479 11.274", "Zn 12.298 7.746 2.334", "Zn 7.201 4.974 9.164", "Zn 11.482 0.995 0.869", "Zn 7.124 7.311 5.196", "Zn 7.072 8.061 10.035", "Zn 12.189 4.766 7.072", "Zn 5.249 6.303 7.389", "Zn 7.167 10.802 5.703", "Zn 1.152 9.230 4.722", "Zn 8.000 1.446 6.879", "Zn 10.315 0.677 9.476", "Zn 5.152 0.010 6.900", "Zn 1.238 1.710 3.465", "Zn 4.214 4.599 1.385", "Zn 3.382 0.972 9.579", "Zn 5.668 2.691 8.849", "Zn 8.610 12.227 11.988", "Zn 11.716 10.478 6.901", "Zn 2.185 9.282 12.315", "Zn 4.356 8.466 5.301", "Zn 0.093 6.041 4.567", "Zn 4.348 10.815 10.509", "Zn 0.693 5.389 9.896", "Zn 8.899 8.789 7.101", "Zn 11.002 7.532 5.893", "Zn 2.567 0.065 0.099", "Zn 11.558 10.128 12.427", "Zn 7.982 2.675 11.344", "Zn 3.315 4.235 7.964", "Zn 2.794 7.285 2.840", "Zn 5.581 11.444 0.815", "Zn 5.234 1.650 11.953", "Zn 9.394 2.922 8.707", "Zn 4.711 4.516 10.729", "Zn 2.288 6.287 12.237", "Zn 9.718 2.960 1.279", "Zn 1.333 12.080 5.487", "Zn 11.303 3.561 4.174", "Zn 6.056 9.451 7.947", "Zn 5.858 0.562 3.956", "Zn 5.749 6.061 3.132", "Zn 10.997 0.203 4.147", "Zn 8.713 2.614 4.119", "Zn 6.788 3.124 1.975", "Zn 3.802 1.696 2.201", "Zn 6.557 9.428 3.078", "Zn 2.258 2.816 11.959", "O 9.836 2.367 10.553", "O 7.192 8.971 6.227", "O 10.868 7.387 3.783", "O 8.966 11.932 10.014", "O 0.623 3.677 3.484", "O 9.651 10.232 11.955", "O 9.733 3.908 2.997", "O 4.080 6.234 11.300", "O 2.739 11.374 9.386", "O 3.822 9.043 11.183", "O 7.437 1.536 3.095", "O 6.237 4.234 3.465", "O 11.381 8.502 0.862", "O 5.126 9.661 1.691", "O 11.656 10.148 8.827", "O 2.505 5.737 8.839", "O 11.903 3.140 7.974", "O 11.376 5.741 1.396", "O 10.998 4.998 5.526", "O 8.209 9.142 8.850", "O 12.386 9.660 3.249", "O 1.830 0.938 10.825", "O 2.318 4.543 0.609", "O 8.390 6.177 4.329", "O 2.297 10.810 1.058", "O 6.820 8.208 11.966", "O 6.999 0.985 11.392", "O 0.771 3.635 10.742", "O 8.910 4.659 8.203", "O 0.676 9.764 11.161", "O 5.245 4.557 8.641", "O 2.955 8.933 3.926", "O 0.438 7.683 5.712", "O 4.425 12.221 11.942", "O 12.280 6.363 8.366", "O 3.755 6.989 6.388", "O 1.183 10.294 6.362", "O 5.929 10.689 9.456", "O 2.645 2.398 8.160", "O 9.631 6.970 7.119", "O 3.742 5.568 3.099", "O 12.187 0.489 9.058", "O 3.245 12.321 6.514", "O 10.314 9.446 5.895", "O 7.485 11.148 0.820", "O 8.973 6.820 0.720", "O 7.944 3.121 5.826", "O 9.798 1.291 7.653", "O 5.042 2.808 1.122", "O 7.105 12.174 7.025", "O 5.717 6.043 1.093", "O 1.326 5.101 5.944", "O 4.740 12.440 2.451", "O 3.986 2.725 10.859", "O 11.607 2.945 0.643", "O 12.229 0.728 2.711", "O 11.745 12.068 5.830", "O 5.514 7.675 8.811", "O 8.088 3.744 0.611", "O 4.651 9.908 6.633", "O 1.046 1.606 5.602", "O 6.656 5.628 6.298", "O 2.088 8.511 8.557", "O 3.910 3.908 6.083", "O 6.877 11.265 3.897", "O 7.481 2.084 8.741", "O 8.421 8.942 2.693", "O 2.191 1.651 1.102", "O 5.357 1.559 5.535", "O 1.054 6.399 2.937", "O 12.300 11.894 0.136", "O 3.057 2.411 3.868", "O 2.845 7.765 0.943", "O 10.462 1.948 4.836", "O 9.962 11.400 3.243", "O 10.872 5.267 10.739", "O 5.067 0.887 8.716", "O 8.078 6.391 10.210", "O 0.782 6.895 11.182", "O 10.670 7.999 10.285", "O 2.012 11.814 3.673", "O 6.668 4.170 10.912", "O 9.472 0.916 0.931", "O 5.718 7.845 3.952"], "greatest_shear_stress_from_being_held_cubic_GPa": 1.7}, "network_in_r²SCAN": {"percent_of_atoms_by_their_number_of_bonds": {"In": {"5": 58, "6": 42}, "Zn": {"3": 4, "4": 79, "5": 17}, "O": {"3": 14, "4": 81, "5": 5}}, "bonds'_quartiles_Å": {"In–O": [2.104, 2.16, 2.224], "Zn–O": [1.951, 1.984, 2.039]}, "percent_of_linked_polyhedra_that_share": {"a corner": 82, "an edge": 18, "a face": 0}, "radius_of_a_cell's_widest_void_to_the_nuclei_Å": 2.5, "Bragg_strength": 0.27, "percent_of_crystal-like_atoms": 21, "mean_Bader_charges_e": {"In": 1.91, "Zn": 1.29, "O": -1.28}}, "edge_states_in_HSE06": {"highest_filled": {"atoms_that_it_is_spread_over": 15, "percent_on": {"In": 2, "Zn": 17, "O": 81}}, "lowest_empty": {"atoms_that_it_is_spread_over": 143, "percent_on": {"In": 23, "Zn": 30, "O": 47}}}, "warnings_on_these_values": ["permittivities: soft_polar_mode"], "values": {"gap, in eV": {"r²SCAN": 0.91, "TASK": 1.78, "HSE06": 2.02, "HISS": 2.91, "DD-PBE0": 2.7, "DD-RSH-CAM": 3.54, "G₀W₀ on r²SCAN": 2.29}, "valence edge against a reference at the O atoms, in eV": {"r²SCAN": -10.09, "TASK": -10.6, "HSE06": -10.94, "HISS": -11.95, "DD-PBE0": -11.34, "DD-RSH-CAM": -12.23}, "conduction edge against a reference at the O atoms, in eV": {"r²SCAN": -9.18, "TASK": -8.82, "HSE06": -8.92, "HISS": -9.05, "DD-PBE0": -8.64, "DD-RSH-CAM": -8.69}, "electron's effective mass, in m₀": {"r²SCAN": 0.19, "TASK": 0.249, "HSE06": 0.228}, "optical permittivity ε∞": {"r²SCAN": 4.58, "DD-PBE0": 4.03}, "ions' part of the static permittivity": {"r²SCAN": 12.2}, "density, in g/cm³": {"r²SCAN": 6.18}, "mean In–O bond, in Å": {"r²SCAN": 2.182}, "mean Zn–O bond, in Å": {"r²SCAN": 2.004}, "mean number of bonds of In": {"r²SCAN": 5.42}, "mean number of bonds of Zn": {"r²SCAN": 4.12}, "mean number of bonds of O": {"r²SCAN": 3.9}}, "ageing_in_r²SCAN": {"trials": 376, "of_which_lowered_the_cell": 6, "lower_forms_taken": 3, "each_cell's_fall_in_energy_eV": [0.48], "like_trials_afterwards_at_random_sites": 24, "falls_of_over_0.04_eV_in_those": []}, "note_on_the_runs": "A run of the ageing, or of its test, holds dozens to hundreds of relaxations, of which only the longest gives the steps and atoms below. A figure in a warning there is one run's.", "run_times": ["anneals by molecular dynamics, and relaxations with a learned potential, and not DFT, 7 runs (156 atoms): 128 to 1,186 s each on one shared H100.", "r²SCAN relaxation of the atoms and the volume, in our DFT code, 2 runs (156 atoms): 29 to 33 s each on 16 vCPUs (AMD EPYC).", "r²SCAN relaxations that age the cell, in our DFT code, 2 runs (156 to 157 atoms): 17 to 1,190 s each on one H200.", "permittivities by perturbation theory, in r²SCAN and then DD-PBE0, in our DFT code (156 atoms): 134 s on one H200.", "single points in r²SCAN, TASK, HSE06, HISS, DD-PBE0, DD-RSH-CAM, with the search for lower states, in our DFT code (156 atoms): 153 s on one H200.", "G₀W₀ on r²SCAN, in our DFT code (156 atoms): 35 s on one H200.", "effective masses by perturbation theory, in r²SCAN, TASK and HSE06, in our DFT code (156 atoms): 22 s on one H200.", "r²SCAN relaxations that test the cell's ageing, in our DFT code (155 atoms): 92 s on one H200."]}